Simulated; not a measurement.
{"formula": "Fe6AlSi", "space_group": "P4/mmm", "property": "vacancy", "of": {"defect": "Si vacancy", "charge": 0}, "method": {"name": "r²SCAN supercell, relaxed in a fixed cell", "program": "dft", "known_error": "In 25 pure metals the vacancy's energy was 0.3 eV from the measured one on average and up to 1.1 eV off; no alloy or metallic compound was checked, and of magnetic compounds only two oxides, whose O vacancies were 0.3 and 0.9 eV too high."}, "notes": ["It is in a ferromagnetic supercell of 64 atoms that repeats every 10.2 Å.", "In the compound the chemical potential of Si is at most its element's, and wherever it is lower, the vacancy costs less by as much.", "The remaining notes are on the crystal's structure and ground state.", "r²SCAN puts the magnetic metals Cr, Fe and Co too low in energy beside many of their compounds, so one that has been made can seem unstable, most of all where that element is among its competing phases.", "r²SCAN can give a metal moments that are too large, or that the real one lacks, and can choose the wrong order."], "values": {"formation_energy_with_its_atom_put_in_its_element_eV": 2.74, "the_same_with_no_atom_moved_eV": 2.83, "element_as": "Si (space group Fd-3m)", "change_of_net_moment_muB": 0.9}, "structure": {"cell": {"a": 3.609, "c": 7.251}, "sites": [["Fe", "1a", 0, 0, 0], ["Fe", "1b", 0, 0, 0.5], ["Fe", "4i", 0, 0.5, 0.2554], ["Al", "1c", 0.5, 0.5, 0], ["Si", "1d", 0.5, 0.5, 0.5]], "relaxed_in": "r²SCAN", "starting_structure": "a guess, made by putting other elements into another crystal's structure, and relaxing or resizing it with learned potentials"}, "ground_state": {"method": "r²SCAN", "program": "dft", "energy_above_hull_meV_per_atom": 9, "magnetic_order": "ferromagnetic"}, "notes_on_the_results": {"notes": ["Relaxing moves the nearest atoms: 12 Fe by 0.03 Å inwards.", "A learned potential (PET-OMat) gave DFT its first guess, and found no other low minimum by pushing the atoms around this vacancy."]}, "run_times": {"this_property": ["The learned potential PET-OMat, relaxations of a supercell with a vacancy (63 atoms, 1 defect position): 26 s on 16 vCPUs (Intel Xeon).", "r²SCAN relaxation in a fixed cell, 2 runs (3×3×3 k-mesh, spin-polarised, 4 steps): 39 s (64 atoms) and 60 s (63 atoms) on 16 vCPUs (Intel Xeon).", "r²SCAN single point, 3 runs (spin-polarised): from 17 s (8 atoms, 1,600 k-points) to 3.1 min (63 atoms, 200 k-points) on 16 vCPUs (Intel Xeon), summing to 4.1 min.", "r²SCAN single point (8 atoms, 216 k-points, spin-polarised): 19 s on 4 vCPUs (Intel Xeon).", "Together these used 1.7 vCPU-hours.", "Its runs, timed or not, include those on the perfect crystal, but not any shared ones behind its element's energy."]}}